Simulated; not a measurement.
{"material": "amorphous Ca₀.₇Ti₀.₃O₀.₇₉N₀.₃₄ on GaN", "family": "amorphous insulators on GaN and silicon carbide", "design": {"channel": "GaN", "host": "Ca", "guest": "Ti", "share": 0.3, "nitrogen": 0.3}, "what": "one cell of amorphous Ca₀.₇Ti₀.₃O₀.₇₉N₀.₃₄", "formula": "Ca37Ti16N18O42", "method": "Quenched from the melt with the learned potential PET-MAD, which also gave the vibrations, and relaxed with its cell in r²SCAN (our DFT code). The gap with vibrations is from one snapshot, so its difference from the gap at rest is noisy. A gap is at Γ. It passes over one filled level for every 20 anions, and up to as many empty ones that are spread over fewer than ten atoms. The optical permittivity is from r²SCAN in VASP.", "check_against_measurements": {"summary": "Barriers for holes were compared with 18 photoemission values from three groups, mostly of simple oxides on GaN. A change of insulator within one group's values was 0.63 eV off, against 1.03 eV for predicting no change, but among the metal oxides alone it was hardly better than predicting no change. Barriers for electrons failed the same check (1.6 eV off, no better than no change), and oxynitrides, the interface's own dipole and the other properties are unchecked.", "properties": {"barrier for holes": {"bar": "missed, with an error in a change of 0.63 eV, where 0.5 was allowed and predicting no change gives 1.03", "least_change_taken_as_resolved": "0.65 eV"}}, "failed": {"barrier for electrons": "an error in a change of 1.63 eV, against a bar of 0.50 and 1.60 for predicting no change"}}, "known_limit": "Against 12 measured cases on GaN and SiC, ten of this method's conduction edges were within about 0.8 eV, as often high as low. MgO's was about 3 eV too low, and that of an oxide of Al and Ti 1.5 eV too high. So a change in the barrier for electrons between insulators was no better than predicting none.", "caveats": ["By our own rule, a cell is partly crystallised if its cations' strongest Bragg peak is over half a perfect crystal's. Glassy ones have 0.15 to 0.4 of it, and some lie between.", "The hybrid's gaps of these glasses can miss those of real films by about 2 eV either way. Silica's is 9.9 eV against a measured 8.9 (Afanas'ev and Stesmans, 2000), and MgO's barriers on GaN are 2.3 eV for holes and 0.1 for electrons, against a measured 1.2 and 2.8 (Supardan and colleagues, 2019)."], "quench_ps": 13.8, "partly_crystallised": false, "density_g_cm3": 3.153, "optical_permittivity_zz": 4.214, "gap_ev": {"r2scan": 2.894, "hse06": 3.772, "dielectric_dependent_pbe0": 4.143, "dielectric_dependent_pbe0_with_vibrations": 4.311}, "cations": {"Ca": {"anions_around": 5.541, "median_bond_angstrom": 2.388}, "Ti": {"anions_around": 4.562, "median_bond_angstrom": 1.895}}, "largest_force_left_ev_angstrom": 0.043, "structure_from_learned_potential": {"lattice_angstrom": [[11.864, 0.0, 0.0], [0.0, 11.864, 0.0], [0.0, 0.0, 11.864]], "sites_fractional": [["Ti", 0.5185, 0.3764, 0.1739], ["Ca", 0.5498, 0.782, 0.8557], ["Ca", 0.5688, 0.2384, 0.3863], ["Ca", 0.1959, 0.9117, 0.5564], ["Ca", 0.2766, 0.3418, 0.3074], ["O", 0.7859, 0.5471, 0.0541], ["O", 0.9457, 0.0848, 0.8921], ["N", 0.8156, 0.883, 0.5952], ["Ca", 0.5998, 0.6876, 0.3074], ["Ti", 0.9653, 0.4152, 0.7922], ["O", 0.6564, 0.2974, 0.2063], ["N", 0.3959, 0.7749, 0.9865], ["Ca", 0.9681, 0.4814, 0.0385], ["O", 0.9456, 0.7966, 0.0015], ["O", 0.4164, 0.3696, 0.4449], ["O", 0.1839, 0.8794, 0.9203], ["O", 0.5495, 0.6264, 0.4832], ["O", 0.2793, 0.7538, 0.4942], ["O", 0.3761, 0.8231, 0.7451], ["Ca", 0.3227, 0.5684, 0.0286], ["O", 0.8775, 0.2069, 0.3863], ["Ca", 0.764, 0.4456, 0.2744], ["Ca", 0.0431, 0.2058, 0.0078], ["Ca", 0.2167, 0.0925, 0.271], ["Ti", 0.292, 0.781, 0.8702], ["Ti", 0.7186, 0.8958, 0.717], ["Ti", 0.4142, 0.9822, 0.6981], ["N", 0.6599, 0.0524, 0.0644], ["Ti", 0.5817, 0.1138, 0.935], ["Ca", 0.4277, 0.7065, 0.6007], ["O", 0.3387, 0.405, 0.9036], ["Ca", 0.3384, 0.0101, 0.9848], ["Ca", 0.3045, 0.1503, 0.5241], ["O", 0.9194, 0.3192, 0.6536], ["O", 0.8987, 0.2892, 0.1194], ["N", 0.6312, 0.7968, 0.1384], ["N", 0.0095, 0.9233, 0.4526], ["Ca", 0.1092, 0.8033, 0.0823], ["N", 0.2722, 0.0412, 0.6871], ["Ca", 0.4906, 0.9624, 0.4064], ["O", 0.058, 0.8545, 0.691], ["Ca", 0.4018, 0.5559, 0.3474], ["N", 0.4749, 0.0469, 0.824], ["Ca", 0.6247, 0.4785, 0.5656], ["Ca", 0.8219, 0.9488, 0.9608], ["N", 0.4166, 0.9729, 0.1745], ["O", 0.3674, 0.4378, 0.1685], ["O", 0.4391, 0.2328, 0.2444], ["N", 0.7907, 0.6388, 0.3304], ["Ca", 0.6071, 0.5979, 0.0603], ["Ca", 0.2646, 0.8258, 0.3192], ["O", 0.1448, 0.602, 0.0854], ["O", 0.2105, 0.1397, 0.9359], ["O", 0.0619, 0.4905, 0.6582], ["O", 0.5151, 0.355, 0.6695], ["O", 0.3291, 0.5416, 0.624], ["Ca", 0.1693, 0.6086, 0.5257], ["Ti", 0.38, 0.3966, 0.5951], ["O", 0.8398, 0.373, 0.8644], ["Ti", 0.6872, 0.9245, 0.2356], ["O", 0.1598, 0.251, 0.1683], ["O", 0.5808, 0.5971, 0.8705], ["O", 0.9562, 0.5626, 0.8446], ["N", 0.2664, 0.3108, 0.6456], ["O", 0.4821, 0.0682, 0.5703], ["Ti", 0.8289, 0.2923, 0.5043], ["Ti", 0.5178, 0.0993, 0.1642], ["O", 0.2178, 0.6498, 0.8585], ["Ca", 0.5208, 0.4134, 0.8544], ["Ca", 0.72, 0.729, 0.5143], ["Ca", 0.5947, 0.1708, 0.6843], ["N", 0.9191, 0.4468, 0.4574], ["O", 0.6445, 0.2422, 0.8651], ["N", 0.848, 0.9352, 0.2447], ["Ti", 0.1132, 0.5863, 0.236], ["O", 0.7137, 0.0313, 0.7906], ["O", 0.6512, 0.8563, 0.3784], ["Ca", 0.3226, 0.2071, 0.8033], ["Ca", 0.769, 0.5994, 0.8425], ["Ca", 0.3034, 0.284, 0.0483], ["Ca", 0.014, 0.3092, 0.2813], ["O", 0.7561, 0.1751, 0.5804], ["N", 0.0386, 0.7258, 0.2782], ["O", 0.1174, 0.9404, 0.2187], ["Ti", 0.9603, 0.8307, 0.5705], ["N", 0.984, 0.5052, 0.2391], ["N", 0.4092, 0.7219, 0.2351], ["O", 0.5602, 0.4167, 0.0357], ["O", 0.2982, 0.9925, 0.4121], ["O", 0.7498, 0.8011, 0.8351], ["N", 0.9588, 0.6717, 0.5247], ["Ca", 0.0918, 0.3214, 0.5579], ["Ca", 0.0314, 0.7339, 0.8417], ["Ca", 0.7875, 0.1527, 0.2038], ["Ca", 0.7362, 0.336, 0.0177], ["N", 0.6238, 0.067, 0.2984], ["O", 0.5852, 0.836, 0.6639], ["O", 0.7756, 0.558, 0.6476], ["O", 0.0723, 0.3637, 0.8838], ["N", 0.4638, 0.1676, 0.0229], ["O", 0.7024, 0.3589, 0.4484], ["Ca", 0.1086, 0.018, 0.8126], ["Ca", 0.8398, 0.7182, 0.1412], ["O", 0.5718, 0.5028, 0.2476], ["Ti", 0.9944, 0.8857, 0.301], ["Ca", 0.8074, 0.0235, 0.4531], ["Ti", 0.4647, 0.8216, 0.1315], ["Ca", 0.83, 0.1868, 0.7806], ["Ca", 0.2165, 0.4737, 0.7816], ["Ti", 0.9201, 0.5305, 0.5879], ["Ti", 0.9308, 0.6085, 0.3665], ["O", 0.1643, 0.2296, 0.4095], ["O", 0.2078, 0.527, 0.3523]]}, "structure_after_r2scan": {"lattice_angstrom": [[11.901, 0.312, -0.133], [0.312, 11.779, -0.044], [-0.133, -0.044, 11.932]], "sites_fractional": [["Ti", 0.5161, 0.379, 0.1678], ["Ca", 0.5477, 0.7865, 0.8549], ["Ca", 0.5723, 0.2451, 0.3822], ["Ca", 0.19, 0.9176, 0.5566], ["Ca", 0.2766, 0.3432, 0.3039], ["O", 0.7832, 0.5475, 0.046], ["O", 0.9475, 0.0766, 0.8933], ["N", 0.811, 0.8801, 0.5998], ["Ca", 0.5982, 0.6852, 0.31], ["Ti", 0.9779, 0.4018, 0.7951], ["O", 0.6545, 0.2944, 0.203], ["N", 0.4019, 0.7683, 0.9884], ["Ca", 0.9609, 0.4755, 0.0405], ["O", 0.9408, 0.7915, 0.9999], ["O", 0.4176, 0.3725, 0.4398], ["O", 0.1842, 0.8778, 0.9273], ["O", 0.5509, 0.6301, 0.4856], ["O", 0.2737, 0.7551, 0.4982], ["O", 0.3745, 0.8254, 0.7523], ["Ca", 0.3198, 0.5674, 0.0273], ["O", 0.8753, 0.2038, 0.3884], ["Ca", 0.7601, 0.438, 0.2762], ["Ca", 0.0357, 0.2087, 0.9999], ["Ca", 0.2197, 0.0895, 0.2632], ["Ti", 0.2935, 0.7791, 0.874], ["Ti", 0.71, 0.8997, 0.7161], ["Ti", 0.4168, 0.983, 0.6981], ["N", 0.6595, 0.0565, 0.0592], ["Ti", 0.5803, 0.1232, 0.9344], ["Ca", 0.4253, 0.7086, 0.6027], ["O", 0.3395, 0.4076, 0.9031], ["Ca", 0.3461, 0.0122, 0.9785], ["Ca", 0.3057, 0.1495, 0.5217], ["O", 0.9252, 0.3159, 0.6592], ["O", 0.8935, 0.2856, 0.1286], ["N", 0.6272, 0.796, 0.1439], ["N", 0.0018, 0.9217, 0.4613], ["Ca", 0.1022, 0.8119, 0.0844], ["N", 0.27, 0.044, 0.684], ["Ca", 0.4911, 0.9652, 0.4066], ["O", 0.06, 0.8445, 0.6942], ["Ca", 0.4036, 0.5577, 0.3466], ["N", 0.4749, 0.051, 0.8227], ["Ca", 0.628, 0.4823, 0.5746], ["Ca", 0.8214, 0.9489, 0.9549], ["N", 0.418, 0.9816, 0.1688], ["O", 0.3625, 0.4391, 0.1662], ["O", 0.4406, 0.2349, 0.2424], ["N", 0.789, 0.6314, 0.3291], ["Ca", 0.603, 0.6031, 0.054], ["Ca", 0.2604, 0.8237, 0.3258], ["O", 0.1443, 0.6114, 0.0874], ["O", 0.2074, 0.1352, 0.936], ["O", 0.0643, 0.4904, 0.6581], ["O", 0.5203, 0.3591, 0.6659], ["O", 0.3335, 0.545, 0.6227], ["Ca", 0.1693, 0.6115, 0.5242], ["Ti", 0.3844, 0.3978, 0.5893], ["O", 0.8794, 0.3419, 0.8899], ["Ti", 0.6852, 0.9202, 0.2424], ["O", 0.1575, 0.2537, 0.1637], ["O", 0.5858, 0.598, 0.8606], ["O", 0.9578, 0.55, 0.8501], ["N", 0.2735, 0.315, 0.6378], ["O", 0.4807, 0.0687, 0.5724], ["Ti", 0.8305, 0.2924, 0.5051], ["Ti", 0.5168, 0.1047, 0.1607], ["O", 0.2221, 0.6487, 0.8595], ["Ca", 0.5177, 0.4162, 0.8516], ["Ca", 0.7247, 0.7251, 0.5127], ["Ca", 0.5936, 0.1722, 0.6824], ["N", 0.9229, 0.4408, 0.4597], ["O", 0.6463, 0.2492, 0.8653], ["N", 0.8452, 0.9298, 0.2479], ["Ti", 0.1125, 0.5873, 0.2344], ["O", 0.7151, 0.0363, 0.7869], ["O", 0.6523, 0.8544, 0.3811], ["Ca", 0.3071, 0.2093, 0.801], ["Ca", 0.7716, 0.6085, 0.8427], ["Ca", 0.2941, 0.2889, 0.0428], ["Ca", 0.0129, 0.304, 0.2816], ["O", 0.7567, 0.1801, 0.5822], ["N", 0.0324, 0.7238, 0.2829], ["O", 0.1104, 0.9401, 0.2292], ["Ti", 0.9585, 0.8273, 0.5761], ["N", 0.9886, 0.5027, 0.236], ["N", 0.4096, 0.7289, 0.2405], ["O", 0.5579, 0.4243, 0.0329], ["O", 0.2976, 0.9902, 0.4114], ["O", 0.7418, 0.8043, 0.8341], ["N", 0.9541, 0.6693, 0.5228], ["Ca", 0.0935, 0.3209, 0.5546], ["Ca", 0.0348, 0.7222, 0.8474], ["Ca", 0.787, 0.1453, 0.2026], ["Ca", 0.7381, 0.3379, 0.0169], ["N", 0.6242, 0.0662, 0.2983], ["O", 0.5725, 0.8511, 0.6642], ["O", 0.7802, 0.5596, 0.65], ["O", 0.1019, 0.35, 0.8654], ["N", 0.4618, 0.1769, 0.0208], ["O", 0.7028, 0.3649, 0.4484], ["Ca", 0.1095, 0.0132, 0.8146], ["Ca", 0.8392, 0.7164, 0.1432], ["O", 0.5684, 0.5024, 0.246], ["Ti", 0.9913, 0.8842, 0.3082], ["Ca", 0.8026, 0.0239, 0.4566], ["Ti", 0.4621, 0.8233, 0.1352], ["Ca", 0.8321, 0.1848, 0.78], ["Ca", 0.2228, 0.4769, 0.7739], ["Ti", 0.9228, 0.5298, 0.5892], ["Ti", 0.9298, 0.5983, 0.3656], ["O", 0.1659, 0.2313, 0.4035], ["O", 0.2125, 0.5338, 0.3515]]}, "run_times": ["r²SCAN and HSE06 on the channel's crystal in our DFT code (4 atoms): 11 s on 16 vCPUs (Intel Xeon).", "melt, quench and vibrations of the glass with PET-MAD, 6 runs (113 atoms): 1,078 to 2,360 s each on 4 vCPUs (AMD EPYC, Intel Xeon).", "r²SCAN relaxation of the glass in our DFT code, 6 runs (113 atoms): 235 to 1,041 s each on 16 vCPUs (Intel Xeon).", "levels of the glass in our DFT code, once with HSE06 and twice with dielectric-dependent PBE0, 6 runs (113 atoms): 518 to 811 s each on 16 vCPUs (Intel Xeon).", "melt and quench of the insulator on the channel with PET-MAD, 10 runs (297 atoms): 573 to 1,589 s each on 16 vCPUs (AMD EPYC, Intel Xeon).", "r²SCAN relaxation of the stack in our DFT code, 10 runs (387 atoms): 512 to 1,452 s each on 16 vCPUs (Intel Xeon)."]}